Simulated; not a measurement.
{"property": "XPS core-level shifts at a defect", "host": "4H-SiC", "formula": "SiC", "space_group": "P6_3mc", "defect": "Be on a site of Si next to an interstitial O", "symbol": "Be_Si–O_i(-2)", "charge": -2, "series": ["Core-level shifts of Be in 4H-SiC", "Core-level shifts of O in 4H-SiC", "Core-level shifts of the host's atoms around a guest on a site of Si next to an interstitial O in 4H-SiC"], "method": "Every value is calculated by DFT, and not measured, in the plane-wave PAW program VASP 6.6.1. The cell has 160 sites, on a lattice from r²SCAN in our DFT code, with one mean-value k-point, a cutoff of 410 eV and the PAW files Be_GW, C, O and Si_GW. The start is the lowest state of this charge in an earlier search of many sites, shapes and spins, in r²SCAN and HSE06. Its relaxation is in the meta-GGA r²SCAN, as a closed shell. That state's bonds, charges and core levels are used to choose at most three atoms, within 5.5 Å of the defect. On that structure, r²SCAN, the screened hybrid HSE06 and the GGA PBEsol give each one's binding energy as the difference of two total energies (ΔSCF), without and with a whole core hole. Its electron leaves the cell, the valence electrons relax, and the atoms and the other core electrons are held. The hole has no spin, and there is no spin–orbit coupling. Such an energy holds a constant of the PAW file, so only its shift is given, from a reference in the same supercell. Our own code aligns each cell with the perfect one by its far atoms' core levels, and takes out the potential of a charged defect's images, as Kumagai and Oba's point charges (Phys. Rev. B 89, 195205) in the crystal's calculated static permittivity. Bader charges are from critic2, with the smooth valence density summed in the whole density's basins, so they can differ from all-electron ones. The warm-ups start from neutral atoms' density, which in a charged cell draws a harmless warning from VASP's mixer (BRMIX).", "definitions": "A positive shift is to a higher binding energy. It's that between two peaks of one sample, with one Fermi level, in the limit of few defects. A defect that moves the Fermi level also moves all the peaks together, which isn't counted. A charged defect's own potential is counted, with no screening by free carriers or by a nearby defect of the other sign. The initial-state part is from the Kohn–Sham core level in the ground state, and the screening part is the rest, which is negative where the electrons screen the hole better than at the reference. The final state is the one that an SCF with a closed shell reached, and there are no satellites, widths or intensities. Few atoms lie beside a dilute defect, so a shift doesn't show that its peak could be seen. A small v is a vacancy.", "lab_check": "This method missed its lab check, whose mark was a mean miss of 25%. On 36 shifts of a host's atom with one or two known bonds changed, r²SCAN's mean miss was 0.63 eV, or 56% of the measured shifts' mean size (59% in HSE06 and 52% in PBEsol). Of the 34 that were measured at 0.3 eV or more, it gave 33 the right sign and 1 almost no shift, but it gave the smaller shift of Si–H in silicon the wrong sign. All are lines of O, C, Si, Ge or As, so no metal's line was checked, and none was measured at a lone defect in a bulk crystal. They are of the same bond at a surface, at an interface or in a film, where its strain, screening and charge differ. Our shift was too large in 13 of the 14 where our defect was charged (mostly O–H), and too small in 15 of the 22 where it was neutral. On 6 shifts between two forms of a guest, mostly in heavily doped or implanted samples, r²SCAN's mean miss was 2.55 eV (89%), with every sign right. Most of that miss is from two shifts in SiO₂ between forms of opposite charge, which it made about 2.5 times too large.", "known_error": "In our tests in r²SCAN, a cell about twice as large moved 35 shifts at 16 charged defects by a mean 0.02 eV (1.5% of their mean size) and at most 0.08, and 12 shifts at 6 neutral ones by a mean 0.04 eV (6%) and at most 0.15, at a deep defect in silicon. A cutoff of 600 eV with harder PAW files for the light elements moved 20 shifts by a mean 0.01 eV (0.7%). Like atoms' core levels in the perfect cells differ by up to 0.04 eV, and mostly by under 0.01, so a shift of under 0.1 eV means little. Searching 61 defects again, with three times the random moves, found a lower state at 7 of their 183 stable charges (4%).", "notes": ["For Be 1s, r²SCAN's initial-state shifts are rough, and so are its screening parts. The whole shifts aren't affected."], "lines": [{"line": "Be 1s", "atom": "Be1", "which": "the defect's own Be", "neighbours_in_r²SCAN": "1 O at 1.53 Å and 3 C at 1.86 to 1.87 Å", "Bader_charge_in_r²SCAN_e": 1.65, "against": "the line of Be_Si(-2) in the same crystal", "shift_eV": {"r²SCAN": -0.04, "HSE06": -0.08, "PBEsol": -0.05}, "agreement_between_methods": "The three methods agree that it's within 0.1 eV of zero. They span 0.04 eV.", "alignment_and_images_included_in_r²SCAN_eV": 0.04, "reference_sites_in_r²SCAN": [{"neighbours": "4 C at 1.90 to 1.91 Å", "Bader_charge_e": 1.64}]}, {"line": "O 1s", "atom": "O2", "which": "the defect's own O", "neighbours_in_r²SCAN": "1 C at 1.43 Å, 1 Be at 1.53 Å and 1 Si at 1.82 Å", "Bader_charge_in_r²SCAN_e": -1.41, "against": "the line of O_C(+2) in the same crystal", "shift_eV": {"r²SCAN": -4.05, "HSE06": -4.07, "PBEsol": -3.73}, "agreement_between_methods": "The three methods agree on the sign. They span 0.34 eV, or 9% of their mean size.", "parts_in_r²SCAN_eV": {"initial_state": -4.76, "screening": 0.71}, "alignment_and_images_included_in_r²SCAN_eV": -1.37, "reference_sites_in_r²SCAN": [{"neighbours": "4 Si at 2.00 to 2.02 Å", "Bader_charge_e": -1.66}]}, {"line": "C 1s", "atom": "C3", "which": "the C whose bonds the defect changes most, or one of several such, which is on or near a site of its own, 1.4 Å from the nearest part of the defect", "neighbours_in_r²SCAN": "1 O at 1.43 Å and 3 Si at 1.82 to 1.86 Å", "Bader_charge_in_r²SCAN_e": -1.56, "against": "the line of C on the same kind of site in the perfect crystal", "shift_eV": {"r²SCAN": -0.34, "HSE06": -0.37, "PBEsol": -0.31}, "shift_from_the_mean_line_of_all_its_sites_eV": {"r²SCAN": -0.37, "HSE06": -0.39, "PBEsol": -0.34}, "agreement_between_methods": "The three methods agree on the sign. They span 0.06 eV, or 18% of their mean size.", "parts_in_r²SCAN_eV": {"initial_state": -0.47, "screening": 0.13}, "alignment_and_images_included_in_r²SCAN_eV": -0.69, "reference_sites_in_r²SCAN": [{"is_this_atom's": true, "share": 0.5, "neighbours": "4 Si at 1.88 to 1.90 Å", "Bader_charge_e": -2.73, "shift_from_the_mean_eV": -0.03}, {"share": 0.5, "neighbours": "4 Si at 1.89 Å", "Bader_charge_e": -2.73, "shift_from_the_mean_eV": 0.03}]}], "structure_in_r²SCAN": {"shape": "One Be lies 0.37 Å from a 4-fold site of Si, with 1 O at 1.53 Å and 3 C at 1.86 to 1.87 Å. One O lies between the sites, with 1 C at 1.43 Å, 1 Be at 1.53 Å and 1 Si at 1.82 Å. Those two atoms are 1.53 Å apart. The site of Si that holds Be is of kind 2 of 2, which has 4 C at 1.89 to 1.90 Å in the perfect crystal.", "largest_force_eV_per_Å": 0.02, "triplet_above_the_closed_shell_at_this_structure_and_k_point_eV": 2.62, "nearest_and_most_shifted_atoms": {"columns": "atom, x, y and z (Å from the defect's middle), Bader charge (e), and initial-state shift (eV; Be 1s, C 1s, O 1s and Si 2p) from its own site in the perfect crystal, or for one of the defect's own atoms from its reference", "rows": ["Be1 0.000 0.261 -0.719 +1.65 -0.34", "O2 0.000 -0.261 0.719 -1.41 -4.76", "C3 -0.001 0.460 1.954 -1.56 -0.47", "Si4 -0.002 -1.386 2.156 +2.82 -0.63", "C5 -1.549 1.249 -1.034 -2.75 -1.74", "C6 1.552 1.251 -1.033 -2.75 -1.73", "C7 -0.001 -1.554 -1.163 -2.72 -2.15", "C8 1.530 -2.311 1.528 -2.71 -0.79", "C9 -1.534 -2.314 1.529 -2.72 -0.79", "Si10 1.583 1.304 2.246 +2.75 -0.99", "Si11 -1.584 1.303 2.247 +2.75 -1.00", "Si12 -1.494 -2.294 -0.400 +2.72 -0.99", "Si13 1.492 -2.296 -0.399 +2.72 -0.99", "Si14 0.001 -1.466 -2.938 +2.77 -1.18", "Si15 1.540 1.236 -2.866 +2.74 -0.91", "Si16 -1.538 1.234 -2.868 +2.74 -0.91"]}, "references": {"Be_Si(-2)": "One Be lies on a 4-fold site of Si, with 4 C at 1.90 to 1.91 Å. The site of Si that holds Be is of kind 2 of 2, which has 4 C at 1.89 to 1.90 Å in the perfect crystal.", "O_C(+2)": "One O lies on a 4-fold site of C, with 4 Si at 2.00 to 2.02 Å. The site of C that holds O is of kind 1 of 2, which has 4 Si at 1.88 to 1.90 Å in the perfect crystal."}, "primitive_cell_Å": ["3.0779 0.0000 0.0000", "-1.5390 2.6655 0.0000", "0.0000 0.0000 10.0772"], "supercell_matrix": [[0, 4, 0], [2, -1, -1], [-5, -2, 0]], "nearest_image_Å": 12.3}, "run_times": ["r²SCAN relaxation in VASP, with core levels and a triplet's single point, 3 runs (160 to 161 atoms): 433 to 726 s each on 16 vCPUs (AMD EPYC, Intel Xeon).", "r²SCAN relaxation of the perfect cell in VASP, with core levels and Bader charges (160 atoms): 369 s on 16 vCPUs (AMD EPYC).", "r²SCAN single point in VASP, and its Bader charges in critic2, 4 runs (160 to 161 atoms): 172 to 310 s each on 16 vCPUs (AMD EPYC, Intel Xeon).", "r²SCAN single points without a core hole and with each, in VASP, from a semilocal warm-up, 4 runs (160 to 161 atoms): 382 to 752 s each on 16 vCPUs (AMD EPYC, Intel Xeon).", "HSE06 single point without a core hole, in VASP, from a semilocal warm-up, 4 runs (160 to 161 atoms): 555 to 713 s each on 16 vCPUs (AMD EPYC).", "HSE06 single point with a core hole, in VASP, from a semilocal warm-up, 7 runs (160 to 161 atoms): 361 to 757 s each on 16 vCPUs (AMD EPYC).", "PBEsol single points without a core hole and with each, in VASP, from a semilocal warm-up, 4 runs (160 to 161 atoms): 113 to 583 s each on 16 vCPUs (AMD EPYC).", "PBEsol single point without a core hole, in VASP, from a semilocal warm-up (160 atoms): 72 s on 16 vCPUs (AMD EPYC)."]}